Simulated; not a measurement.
{"formula": "K4Ru2OCl10", "space_group": "I4/mmm", "property": "surface energy and band edges", "of": {"face": "(1 0 3)", "termination": "half a plane of KO, with 2 Cl at 0.46 Å beneath it as cut"}, "method": {"name": "r²SCAN+rVV10 on a slab, with HSE06 for the band edges that are marked so", "program": "dft", "known_error": "In our tests on ten faces, ionisation energies were on average 0.4 eV off in HSE06 and 0.8 in r²SCAN, and up to 1.1 and 1.7 too low (MgO), and seven faces' affinities 0.3 and 0.4 eV off on average, and up to 0.9 and 1.2; the surface energy is untested."}, "notes": ["The band edges given are the crystal's own.", "The surface stress is rough: in our test on one face of a metal, it went from 0.8 to 1.9 N/m with the mesh and the thickness.", "The cut leaves half of one plane on each side, and a face that ends in a whole plane can have very different values.", "The cut breaks 14.7 K–Cl (3.15 to 3.53 Å), 1.0 K–O (3.53 Å) and 1.0 Ru–O (1.78 Å) bonds per nm², for the two new faces together.", "The slab is bare and stoichiometric. A learned potential (PET-OMat) chose its cut and starting positions, from which r²SCAN+rVV10 relaxed it, with its middle held. A reconstruction may have been missed."], "caution": "Some of these results are doubtful; see the notes after them.", "values": {"surface_energy_J_per_m2": 0.47, "ionisation_energy_eV": 5.79, "electron_affinity_eV": 5.05, "ionisation_energy_hse06_eV": 6.62, "electron_affinity_hse06_eV": 5.06, "work_function_eV": 5.27, "gap_at_face_eV": 0.0, "tensile_surface_stress_averaged_over_directions_N_per_m": 0.2, "outer_atoms_move_out_from_slab_middle_A": {"K": 0.0, "O": -0.03}}, "structure": {"cell": {"a": 7.055, "c": 16.827}, "sites": [["K", "4c", 0, 0.5, 0], ["K", "4d", 0, 0.5, 0.25], ["Ru", "4e", 0, 0, 0.1059], ["O", "2a", 0, 0, 0], ["Cl", "4e", 0, 0, 0.2436], ["Cl", "16m", 0.2381, 0.2381, 0.114]], "relaxed_in": "r²SCAN+rVV10", "starting_structure": "a calculated one from the Materials Project", "slab": {"atoms": 170, "thickness_A": 22.0, "surface_cell": {"a": 7.05, "b": 27.04, "gamma": 90.0}}}, "ground_state": {"method": "r²SCAN+rVV10", "program": "dft", "energy_above_hull_meV_per_atom": 0, "magnetic_order": "none"}, "notes_on_the_results": {"notes": ["The face has states of its own at the Fermi level. Moments or a larger reconstruction could open a gap and lower the energy.", "The band edges in HSE06 rest on its gap for the crystal, of 1.57 eV. In our tests on eight semiconductors of Ru or Ir, HSE06's gaps were 0.3 eV wider than measured on average, and r²SCAN's were the nearer in six.", "HSE06 was run on a mesh that is coarse for a slab with no gap, so its band edges are less sure.", "Another cut of this face, which the learned potential puts about as low or lower, wasn't calculated to the end or failed a check.", "The remaining notes are on the crystal's structure and ground state.", "At its size, the gap in r²SCAN+rVV10 is typically 20 to 40% too narrow, by our tests, and can be under half the real one."]}, "run_times": {"this_property": ["The learned potential PET-OMat, first guess at the structure, which DFT may not use (17 atoms): 12 s on 4 vCPUs (AMD EPYC).", "The learned potential PET-OMat, screening and relaxations of candidate slabs, 3 runs (at most 128 atoms): from 85 s (1 face) to 10 min (12 faces) on 16 vCPUs, summing to 16 min.", "r²SCAN+rVV10 single point, 19 runs: from 18 s (34 atoms, 9 k-points, cell with vacuum) to 13 min (170 atoms, 16 k-points, cell with vacuum) on 16 vCPUs (AMD EPYC), summing to 42 min.", "r²SCAN+rVV10 single point, 3 runs (17 atoms): from 14 s (4×4×4 k-mesh) to 36 s (128 k-points) on 4 vCPUs (AMD EPYC), summing to 82 s.", "r²SCAN+rVV10 relaxation in a fixed cell, 7 runs (cell with vacuum): from 29 s (34 atoms, 16 k-points, 7 steps) to 12 min (170 atoms, 12 k-points, 6 steps) on 16 vCPUs (AMD EPYC), summing to 22 min.", "r²SCAN+rVV10 single point with band energies, 3 runs (cell with vacuum): from 47 s (51 atoms, 16 k-points, bands at 16 k-points) to 12 min (170 atoms, 16 k-points, bands at 10 k-points) on 16 vCPUs (AMD EPYC), summing to 16 min.", "r²SCAN+rVV10 single point with band energies, 2 runs (17 atoms, bands at 1 k-point): 9 s (32 k-points) and 15 s (75 k-points) on 4 vCPUs (AMD EPYC).", "HSE06 single point with band energies (17 atoms, 32 k-points, bands at 1 k-point): 26 s on 16 vCPUs (AMD EPYC).", "HSE06 single point, 3 runs (cell with vacuum): from 76 s (34 atoms, 9 k-points) to 11 min (102 atoms, 3 k-points) on 16 vCPUs (AMD EPYC), summing to 16 min.", "Together these used 30 vCPU-hours.", "These runs were for 6 cuts of its faces together."]}}